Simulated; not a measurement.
{"material": "HfO2, stress-free", "series": ["Fluorite oxides, in a cell of 32 formula units, stress-free: the host changes"], "method": "Plane-wave PAW DFT in our DFT code, with static nuclei, in a neutral periodic cell of 32 formula units, Hf32O64. Structures were searched with the learned potential PET-MAD, which also proposed the steps, and relaxed on r²SCAN+rVV10's forces at the k-point (¼, ¼, ¼). Values in r²SCAN, PBEsol and LDA are each relaxed again in that functional, on its own lattice, and HSE06's are single points on the r²SCAN+rVV10 structures. Energies, gaps and charges are taken on four k-points that include Γ, after a search for lower electronic states, which also tries spin in the main method, and in the others if the gap is narrow. A gap is between the last filled and the first empty level there, a defect's included. The smooth cutoff is centred at 570 eV, or 510 eV in HSE06. The cell's edges are free and its angles held. The polar phase's long axis is a, its polar and spacer layers alternate along b, and its polar axis is c. Space groups are those of the pure oxides. The starting state was tested for a plateau by relaxing its atoms further, towards 0.001 eV/Å, and then its cell if they moved, and any fall of over 0.5 meV per formula unit was kept. The reversed states and any minimum on a route weren't tested so. The RPA (with screening to 400 eV) is a single point on r²SCAN's orbitals, with the r²SCAN+rVV10 structures folded back to their small cells (4×4×4 k-points for 12 atoms). Coordinations are Hoppe's effective ones, with their weighted bond lengths. Uniform reversal is a climbing elastic band on which the rows of anions along c are held in step, as is the ions' net shift along a and b. The atoms are otherwise free. A barrier is its top over the starting state. That top wasn't tested for a second unstable direction, so a lower way may lie beside it. The polarisation is half the charge that a reversal moves along c, by Berry phases. Those phases, and the images' and the reversed state's energies, are at (¼, ¼, ¼). The steepest slope is the field along c at which the band's own path would run downhill throughout. Nothing is relaxed in a field, so it only estimates the intrinsic coercive field. Real films switch by nuclei and moving walls, at lower fields. The free path holds no atoms, and its barrier depends on the cell's size. It was searched with PET-MAD, on which its way between the saddles rests. The other methods have only the saddle that is highest in the main one.", "known_errors": ["The checks against measurements give mean differences, for r²SCAN+rVV10 unless another method is named. Our marks were set beforehand. A value's is in brackets, and changes between compositions or stresses have to be within 50% of their size, with 80% going the right way.", "The polarisation by the tetragonal route, against spontaneous ones inferred from Y-doped HfO2 films: 12% off on 3 values (mark 20%). This met our marks.", "That polarisation, against √3 times the remanent one of (111) HfO2 films with Ce, Y or Zr: 2.1 times as large on 5 values (mark 20%); the changes are 46% off; 2 of 2 go the right way. This missed our marks. A remanent value counts only the part of a film that is polar and switches.", "The steepest slope of a uniform reversal's energy against its polarisation, on the route where it's least, against the coercive fields along c of (111) HfO2 films with Ce, Y or Zr: 7.7 times as large on 5 values (mark 50%). This missed our marks. Films switch by nuclei and moving walls.", "Barriers have no measured values. Other dopants weren't checked, nor the effects of vacancies or strain.", "VASP's r²SCAN+rVV10 differs by 4% on 22 barriers (of 74 meV per formula unit on average).", "In undoped crystals, on 24 barriers (of 106 meV per formula unit on average), the differences from the RPA are 5% for r²SCAN+rVV10, 7% for r²SCAN, 5% for PBEsol, 9% for LDA and 12% for HSE06.", "The free path is searched twice, the second time harder, and the lower sound one is kept. ", "Our DFT code warns that the Berry phases' mesh is coarse, but 2×2×4 k-points changed 15 polarisations by 0.3% at most.", "Another quasi-random arrangement of the dopants changed 48 uniform barriers by 11% on average, and 37 meV per formula unit at most."], "starting_state": {"r²SCAN+rVV10": {"a_b_c_A": [5.231, 5.019, 5.043], "volume_per_cation_site_A3": 33.1, "by_element": {"Hf": {"coordination": 6.8, "bond_A": 2.132, "bader_charge_e": 2.73}, "O": {"coordination": 3.4, "bond_A": 2.131, "bader_charge_e": -1.37}}, "mean_anion_shifts_from_fluorite_A": {"tetragonal_along_a": 0.351, "polar_along_c": 0.286, "antipolar_along_c": 0.285}}, "gap_eV": {"r²SCAN+rVV10": 4.98, "HSE06": 6.14}}, "uniform_reversal": {"by the tetragonal structure": {"motion": "The threefold oxygens go back through their fluorite sites, and the same layers end polar.", "barrier_meV_per_formula_unit": {"r²SCAN+rVV10": 85.6, "r²SCAN": 84.6, "PBEsol": 79.8, "LDA": 78.9, "HSE06": 80.2, "RPA@r²SCAN": 83.9}, "polarisation_uC_per_cm2": {"r²SCAN+rVV10": 53.9, "r²SCAN": 52.2, "PBEsol": 54.4, "LDA": 56.9}, "steepest_slope_as_a_field_there_and_back_MV_per_cm": {"r²SCAN+rVV10": [19.5, 19.6], "r²SCAN": [19.2, 19.4], "PBEsol": [18.3, 18.2], "LDA": [19.7, 19.6]}, "reversed_state's_energy_meV_per_formula_unit": {"r²SCAN+rVV10": 0.0, "r²SCAN": 0.0, "PBEsol": 0.0, "LDA": 0.0}, "r²SCAN+rVV10": {"tetragonal_minimum": "yes", "anions'_mean_travel_against_the_cations_A": 0.572, "effective_charge_of_an_anion_over_that_travel_e": -1.95, "images": {"charge_switched_uC_per_cm2": [0.0, 7.0, 13.9, 21.1, 28.6, 35.6, 54.2, 72.3, 79.2, 86.8, 93.9, 100.7, 107.7], "energy_meV_per_formula_unit": [0.0, 10.1, 34.5, 62.4, 81.3, 85.6, 81.2, 85.6, 81.3, 62.5, 34.7, 10.4, 0.0], "largest_force_left_eV_per_A": 0.04}}, "top": {"r²SCAN+rVV10": {"a_b_c_A": [5.194, 5.05, 5.053], "volume_per_cation_site_A3": 33.14, "by_element": {"Hf": {"coordination": 6.4, "bond_A": 2.128, "bader_charge_e": 2.74}, "O": {"coordination": 3.2, "bond_A": 2.127, "bader_charge_e": -1.37}}, "mean_anion_shifts_from_fluorite_A": {"tetragonal_along_a": 0.287, "polar_along_c": 0.088, "antipolar_along_c": 0.051}}, "gap_eV": {"r²SCAN+rVV10": 5.25, "HSE06": 6.42}}}, "with the layers changing roles": {"motion": "The spacer layers turn polar as the polar ones turn into spacers. Halfway is the Pbcn structure, or the tetragonal one where the antipolar shift vanishes.", "barrier_meV_per_formula_unit": {"r²SCAN+rVV10": 92.8, "r²SCAN": 65.5, "PBEsol": 90.3, "LDA": 134.6, "HSE06": 52.0, "RPA@r²SCAN": 98.0}, "HSE06_along_the_band": {"about": "The r²SCAN+rVV10 top is image 8, where the start is 0. HSE06 was run on each inner image whose r²SCAN+rVV10 energy over the start is positive and exceeds 80% of HSE06's at that top, and its highest counts as its top. Its own path wasn't relaxed.", "energy_by_image_meV_per_formula_unit": {"2": 36.1, "3": 51.9, "4": 49.1, "5": 18.4, "6": -4.1, "7": 18.2, "8": 49.1, "9": 52.0, "10": 36.4}}, "another_way": "In r²SCAN+rVV10 this band keeps an antipolar shift halfway, as the Pbcn structure does. A second band to the same state, begun by the tetragonal structure, has a barrier of 85.6 meV per formula unit. So this route's other values aren't for the lowest way to that state.", "polarisation_uC_per_cm2": {"r²SCAN+rVV10": 53.9, "r²SCAN": 52.2, "PBEsol": 54.4, "LDA": 56.9}, "steepest_slope_as_a_field_there_and_back_MV_per_cm": {"r²SCAN+rVV10": [17.2, 17.3], "r²SCAN": [19.3, 18.7], "PBEsol": [16.7, 16.7], "LDA": [22.8, 22.8]}, "reversed_state's_energy_meV_per_formula_unit": {"r²SCAN+rVV10": 0.0, "r²SCAN": 0.0, "PBEsol": 0.0, "LDA": 0.0}, "antipolar_shift_near_halfway_A": {"r²SCAN+rVV10": 0.4, "r²SCAN": 0.41, "PBEsol": 0.4, "LDA": 0.39}, "r²SCAN+rVV10": {"anions'_mean_travel_against_the_cations_A": 0.572, "effective_charge_of_an_anion_over_that_travel_e": -1.95, "images": {"charge_switched_uC_per_cm2": [0.0, 10.4, 22.0, 31.5, 38.4, 48.3, 53.9, 59.5, 69.4, 76.3, 85.8, 97.3, 107.8], "energy_meV_per_formula_unit": [0.0, 17.7, 57.6, 85.4, 92.9, 78.2, 66.0, 78.1, 92.9, 85.6, 57.9, 18.0, 0.0], "largest_force_left_eV_per_A": 0.03}}, "top": {"r²SCAN+rVV10": {"a_b_c_A": [5.502, 4.995, 5.117], "volume_per_cation_site_A3": 35.16, "by_element": {"Hf": {"coordination": 5.8, "bond_A": 2.085, "bader_charge_e": 2.74}, "O": {"coordination": 2.9, "bond_A": 2.085, "bader_charge_e": -1.37}}, "mean_anion_shifts_from_fluorite_A": {"tetragonal_along_a": 0.478, "polar_along_c": -0.094, "antipolar_along_c": 0.31}}, "gap_eV": {"r²SCAN+rVV10": 5.71, "HSE06": 6.91}}}, "across the cation planes": {"motion": "The threefold oxygens go on through a plane of cations, by the Pbcm structure. That moves charge the opposite way to the other two routes.", "barrier_meV_per_formula_unit": {"r²SCAN+rVV10": 167.7, "r²SCAN": 182.0, "PBEsol": 170.5, "LDA": 166.2, "HSE06": 200.1, "RPA@r²SCAN": 180.2}, "polarisation_uC_per_cm2": {"r²SCAN+rVV10": 68.2, "r²SCAN": 69.3, "PBEsol": 67.7, "LDA": 67.4}, "steepest_slope_as_a_field_there_and_back_MV_per_cm": {"r²SCAN+rVV10": [17.5, 17.5], "r²SCAN": [18.4, 18.4], "PBEsol": [18.0, 18.0], "LDA": [18.3, 18.2]}, "reversed_state's_energy_meV_per_formula_unit": {"r²SCAN+rVV10": 0.0, "r²SCAN": 0.0, "PBEsol": 0.0, "LDA": 0.0}, "r²SCAN+rVV10": {"anions'_mean_travel_against_the_cations_A": 0.689, "effective_charge_of_an_anion_over_that_travel_e": -2.04, "images": {"charge_switched_uC_per_cm2": [0.0, 8.1, 19.5, 34.5, 51.2, 68.1, 85.1, 101.8, 116.9, 128.2, 136.4], "energy_meV_per_formula_unit": [0.0, 10.8, 46.1, 100.2, 148.8, 167.6, 148.6, 99.9, 45.5, 10.5, 0.0], "largest_force_left_eV_per_A": 0.04}}, "top": {"r²SCAN+rVV10": {"a_b_c_A": [5.263, 4.977, 4.926], "volume_per_cation_site_A3": 32.26, "by_element": {"Hf": {"coordination": 6.1, "bond_A": 2.112, "bader_charge_e": 2.72}, "O": {"coordination": 3.1, "bond_A": 2.098, "bader_charge_e": -1.36}}, "mean_anion_shifts_from_fluorite_A": {"tetragonal_along_a": 0.369, "polar_along_c": 0.616, "antipolar_along_c": 0.616}}, "gap_eV": {"r²SCAN+rVV10": 4.94, "HSE06": 5.92}}}}, "easiest_uniform_route": {"r²SCAN+rVV10": "by the tetragonal structure or with the layers changing roles (within 2 meV)", "r²SCAN": "with the layers changing roles", "note": "r²SCAN+rVV10 counts the second band with the layers changing roles. The other methods have only the first bands."}, "lowest_free_path_found": {"search": "PET-MAD relaxed 14 paths, towards 3 reversed states. The one that was kept, by its r²SCAN+rVV10 top, began as the route across the cation planes, taken by single rows of oxygen. It has 6 high summits in PET-MAD, of which r²SCAN+rVV10 refined 2. No path began from the second, lower band with the layers changing roles, which might have led to a lower one.", "barrier_meV_per_formula_unit": {"r²SCAN+rVV10": 60.9, "r²SCAN": 65.4, "PBEsol": 60.0, "LDA": 59.7}, "PET-MAD": {"deepest_well_on_the_way_under_both_polar_states_meV_per_formula_unit": 14}, "r²SCAN+rVV10": {"barrier_eV_per_cell": 1.95, "barrier_over_the_lowest_uniform_one": 0.71, "rows_of_oxygen_at_the_top": {"under a fifth of the way": 5, "on their way": 3, "over four fifths of the way": 0}}, "top": {"r²SCAN+rVV10": {"a_b_c_A": [5.226, 4.991, 5.035], "volume_per_cation_site_A3": 32.84, "by_element": {"Hf": {"coordination": 6.7, "bond_A": 2.129, "bader_charge_e": 2.73}, "O": {"coordination": 3.4, "bond_A": 2.126, "bader_charge_e": -1.36}}, "mean_anion_shifts_from_fluorite_A": {"tetragonal_along_a": 0.352, "polar_along_c": 0.45, "antipolar_along_c": 0.452}}, "gap_eV": {"r²SCAN+rVV10": 5.01, "HSE06": 6.16}}}, "r²SCAN+rVV10_structure_at_the_top_by_the_tetragonal_structure": {"cell_A": [[10.388, 0.0, 0.0], [0.0, 10.099, 0.0], [0.0, 0.0, 10.107]], "fractional_positions": {"Hf": "0.0039 0.0014 0.0131; 0.0039 0.0014 0.5131; 0.9961 0.2485 0.2631; 0.9961 0.2485 0.7631; 0.0039 0.5014 0.0131; 0.0039 0.5014 0.5131; 0.9961 0.7485 0.2631; 0.9961 0.7485 0.7631; 0.2462 0.0014 0.2631; 0.2462 0.0014 0.7631; 0.2538 0.2485 0.0131; 0.2538 0.2485 0.5131; 0.2461 0.5014 0.2631; 0.2461 0.5014 0.7631; 0.2539 0.7485 0.0131; 0.2539 0.7485 0.5131; 0.5038 0.0014 0.0131; 0.5038 0.0014 0.5131; 0.4961 0.2485 0.2631; 0.4961 0.2485 0.7631; 0.5039 0.5014 0.0131; 0.5039 0.5014 0.5131; 0.4961 0.7485 0.2631; 0.4961 0.7485 0.7631; 0.7461 0.0014 0.2631; 0.7461 0.0014 0.7631; 0.7539 0.2485 0.0131; 0.7539 0.2485 0.5131; 0.7461 0.5014 0.2631; 0.7461 0.5014 0.7631; 0.7539 0.7485 0.0131; 0.7539 0.7485 0.5131", "O": "0.1490 0.1310 0.1418; 0.1010 0.1310 0.3918; 0.1490 0.1310 0.6418; 0.1010 0.1310 0.8918; 0.0939 0.3839 0.1519; 0.1561 0.3840 0.4019; 0.0939 0.3839 0.6519; 0.1561 0.3840 0.9019; 0.1490 0.6310 0.1418; 0.1010 0.6310 0.3918; 0.1490 0.6310 0.6418; 0.1010 0.6310 0.8918; 0.0939 0.8839 0.1519; 0.1562 0.8840 0.4019; 0.0939 0.8839 0.6519; 0.1562 0.8840 0.9019; 0.3990 0.1190 0.1417; 0.3510 0.1190 0.3918; 0.3990 0.1190 0.6417; 0.3510 0.1190 0.8918; 0.3439 0.3661 0.1518; 0.4061 0.3661 0.4018; 0.3439 0.3661 0.6518; 0.4061 0.3661 0.9018; 0.3990 0.6190 0.1417; 0.3510 0.6190 0.3918; 0.3990 0.6190 0.6417; 0.3510 0.6190 0.8918; 0.3439 0.8661 0.1518; 0.4061 0.8661 0.4017; 0.3439 0.8661 0.6518; 0.4061 0.8661 0.9017; 0.6490 0.1310 0.1418; 0.6010 0.1310 0.3918; 0.6490 0.1310 0.6418; 0.6010 0.1310 0.8918; 0.5938 0.3840 0.1519; 0.6562 0.3840 0.4020; 0.5938 0.3840 0.6519; 0.6562 0.3840 0.9020; 0.6490 0.6310 0.1418; 0.6010 0.6310 0.3918; 0.6490 0.6310 0.6418; 0.6010 0.6310 0.8918; 0.5938 0.8840 0.1519; 0.6562 0.8840 0.4020; 0.5938 0.8840 0.6519; 0.6562 0.8840 0.9020; 0.8990 0.1190 0.1418; 0.8510 0.1189 0.3918; 0.8990 0.1190 0.6418; 0.8510 0.1189 0.8918; 0.8439 0.3661 0.1518; 0.9061 0.3660 0.4018; 0.8439 0.3661 0.6518; 0.9061 0.3660 0.9018; 0.8990 0.6190 0.1418; 0.8510 0.6189 0.3918; 0.8990 0.6190 0.6418; 0.8510 0.6189 0.8918; 0.8439 0.8661 0.1519; 0.9062 0.8660 0.4019; 0.8439 0.8661 0.6519; 0.9062 0.8660 0.9019"}}, "run_times": ["tighter r²SCAN+rVV10 relaxations of the phases in our DFT code, 5 runs (96 atoms): 50 to 88 s each on 8 vCPUs (AMD EPYC, Intel Xeon).", "one route's r²SCAN+rVV10 relaxations and elastic bands in our DFT code, with starts and steps from PET-MAD, 3 runs (96 atoms): 708 to 1,026 s each on 4 vCPUs (AMD EPYC).", "a search for paths with PET-MAD, and its r²SCAN+rVV10 saddles in our DFT code (96 atoms): 902 s on 8 vCPUs (AMD EPYC).", "a search for paths with PET-MAD, and its r²SCAN+rVV10 saddles in our DFT code (96 atoms): 933 s on 16 vCPUs (AMD EPYC).", "r²SCAN+rVV10 single points in our DFT code, with a search for lower electronic states and Bader charges (96 atoms): 1,349 s on 8 vCPUs (AMD EPYC).", "the phases, bands and saddle relaxed again in r²SCAN, in our DFT code, with steps from PET-MAD (96 atoms): 2,285 s on 4 vCPUs (AMD EPYC).", "tighter r²SCAN relaxations of the phases in our DFT code (96 atoms): 406 s on 8 vCPUs (AMD EPYC).", "r²SCAN single points in our DFT code, with a search for lower electronic states (96 atoms): 606 s on 8 vCPUs (AMD EPYC).", "the phases, bands and saddle relaxed again in PBEsol, in our DFT code, with steps from PET-MAD (96 atoms): 1,782 s on 4 vCPUs (AMD EPYC).", "tighter PBEsol relaxations of the phases in our DFT code (96 atoms): 150 s on 8 vCPUs (AMD EPYC).", "PBEsol single points in our DFT code, with a search for lower electronic states (96 atoms): 137 s on 8 vCPUs (AMD EPYC).", "the phases, bands and saddle relaxed again in LDA, in our DFT code, with steps from PET-MAD (96 atoms): 1,761 s on 4 vCPUs (AMD EPYC).", "tighter LDA relaxations of the phases in our DFT code (96 atoms): 273 s on 8 vCPUs (AMD EPYC).", "LDA single points in our DFT code, with a search for lower electronic states (96 atoms): 159 s on 8 vCPUs (AMD EPYC).", "HSE06 single points in our DFT code, with a search for lower electronic states (96 atoms): 80 s on one H200.", "single point with r²SCAN, then the RPA, in our DFT code, 7 runs (12 atoms): 16 to 25 s each on one H200.", "r²SCAN+rVV10 single points in our DFT code, with a search for lower electronic states and Berry phases (96 atoms): 1,560 s on 8 vCPUs (AMD EPYC).", "r²SCAN single points in our DFT code, with a search for lower electronic states and Berry phases (96 atoms): 1,481 s on 8 vCPUs (AMD EPYC).", "PBEsol single points in our DFT code, with a search for lower electronic states and Berry phases (96 atoms): 416 s on 8 vCPUs (AMD EPYC).", "LDA single points in our DFT code, with a search for lower electronic states and Berry phases (96 atoms): 399 s on 8 vCPUs (AMD EPYC).", "one route's r²SCAN+rVV10 relaxations and elastic bands in our DFT code, with starts and steps from PET-MAD (96 atoms): 1,245 s on 8 vCPUs (Intel Xeon).", "r²SCAN+rVV10 single points in our DFT code, with a search for lower electronic states (96 atoms): 203 s on 16 vCPUs (Intel Xeon).", "HSE06 single points in our DFT code, with a search for lower electronic states (96 atoms): 76 s on one H100."]}